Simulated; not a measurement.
{"formula": "BaSnO3", "space_group": "Pm-3m", "property": "the electronic and static permittivities, Born charges and optical vibrations at Γ", "method": {"name": "the dielectric response, starting from the crystal as relaxed in PBE", "program": "our DFT code", "run_in": "PBE", "as_run": ["Our DFT code calculated the response to a field and the vibrations at Γ by perturbation theory in PBE, for the relaxed crystal. The k-mesh may be coarse for the vibrations. It wasn't refined further, since a small error in their forces would change the static permittivity by under 4%."], "by_quantity": ["birefringence: PBE, of the electrons alone, at long wavelengths; in size", "refractive index: PBE, of the electrons alone, at long wavelengths"], "in_general": "Perturbation theory gives the electronic permittivity and, except in most magnets, the Born charges. Where it can't take the ground state's functional, another stands in. Harmonic vibrations give the ions' part. Against measurements, r²SCAN's electronic permittivity was typically 5% off (HSE06's 2%), at worst 31% high or 66% low, and the top frequency 3%. Across 120 crystals, r²SCAN's static permittivity was typically 4% off below 20, and 21% above. Our DFT code gives the electrons' response and force constants. A repeat uses VASP. Our own scripts take slopes where runs give only forces or Berry phases, impose symmetry and sum rules, find the modes, and apply Gonze and Lee's formulas.", "caveats": ["In our tests r²SCAN's ε∞ was 7% above measurement in GaAs, but 29% in Cu₂O, whose band edge has d states."]}, "notes": ["Our DFT code calculated the response to a field and the vibrations at Γ by perturbation theory in PBE, for the relaxed crystal. The k-mesh may be coarse for the vibrations. It wasn't refined further, since a small error in their forces would change the static permittivity by under 4%."], "caution": "Some of these results are doubtful; see the notes after them.", "values": {"electronic_permittivity": 5.21, "static_permittivity": 24.6, "refractive_index": 2.283, "birefringence": 0, "lowest_optical_vibration_at_Γ_in_cm⁻¹": 114, "highest_vibration_at_Γ_without_the_longitudinal_shift_in_cm⁻¹": 568, "highest_vibration_at_Γ_with_the_longitudinal_shift_in_cm⁻¹": 662}, "structure": {"cell": {"a": 4.176}, "sites": [["Ba", "1a", 0, 0, 0], ["Sn", "1b", 0.5, 0.5, 0.5], ["O", "3c", 0, 0.5, 0.5]], "relaxed_in": "PBE", "starting_structure": "a measured one from the Crystallography Open Database"}, "notes_on_the_results": {"notes": ["Electronic permittivity ε∞, with the ions held: 5.21. Well below the gap and above the vibrations, the mean gives a refractive index of 2.283. In PBE, whose gaps are usually too narrow, the least direct gap is only 0.97 eV, so the index and the figures that follow from it may be too large. In our tests r²SCAN's ε∞ was 7% above measurement in GaAs, but 29% in Cu₂O, whose band edge has d states.", "Born charges in e, as means over directions: Ba +2.76, Sn +4.49, O −2.42 (principal values −3.60, −1.83 and −1.83).", "Static permittivity, with the ions free and the cell held: 24.6. Of the 19.3 that the ions add to the mean, 9.12 comes from the vibration at 214 cm⁻¹ (kinetic energy 69% O and 30% Sn) and 8.83 from that at 114 cm⁻¹ (54% Ba, 25% Sn and 21% O). The polar vibrations' mean frequency, weighted by what each adds and taken over inverse squares, is 148 cm⁻¹.", "Optical vibrations at Γ, without the longitudinal shift, in cm⁻¹: 114* (×3), 194 (×3), 214* (×3), 568* (×3). Those marked * are infrared-active. The lowest one's kinetic energy is 54% Ba, 25% Sn and 21% O, and the highest one's 95% O. With the field that a long polar wave brings, the highest frequency in any direction is 662 cm⁻¹."], "on_the_method": {"caveats": ["In PBE, whose gaps are usually too narrow, the least direct gap is only 0.97 eV, so the index and the figures that follow from it may be too large."]}}, "run_times": {"this_calculation": ["Our DFT code, PBE DFPT Γ-point phonons, permittivity and Born charges with their ground state (5 atoms, 500 k-points, 1,152-point non-uniform k-mesh for the field's response in a reduced basis): 1.9 min on 4 vCPUs (Intel Xeon)."]}}